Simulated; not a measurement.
{"formula": "GdIr4B4", "space_group": "P4_2/n", "property": "electric field gradients and quadrupole couplings", "method": {"name": "r²SCAN", "program": "dft", "known_error": "These runs use the DFT code's usual PAW data, as the ground state did."}, "notes": ["The gradients are for atoms at rest. Vzz is the tensor's principal value of largest size. A coupling is the size of eQVzz/h, for the isotope's tabulated quadrupole moment Q (Stone, IAEA, INDC(NDS)-0833, 2021).", "Spin–orbit coupling is left out, which can move the gradients at and beside Gd and Ir. In our tests it moved some heavy elements' by next to nothing, and Bi's in Bi₂Se₃ by over half.", "The gradient at Gd is less sure than the known error says: in our tests on three metals, Gd's was 0.4 to 1.6 times the measured one.", "The gradients are those of the magnetic state, whose order, uneven filling of the orbitals or slight distortion can give a site a gradient or an asymmetry that the structure's symmetry forbids. Where it makes a site's atoms differ, the largest is given. An NQR line leaves out the hyperfine field of that order, which would split it.", "The remaining notes are on the crystal's structure and ground state.", "r²SCAN can choose the wrong magnetic order in a metal."], "caution": "Some of these results are doubtful; see the notes after them.", "values": {"sites": {"Gd": {"Vzz_1e21_V_per_m2": 13.0, "asymmetry": 0.0, "isotope": "155Gd", "quadrupole_coupling_size_MHz": 400, "highest_NQR_line_MHz": 200}, "Ir": {"Vzz_1e21_V_per_m2": 11.4, "asymmetry": 0.95, "Vzz_axis": "at 58° to its shortest bond (to B)", "isotope": "191Ir", "quadrupole_coupling_size_MHz": 225, "highest_NQR_line_MHz": 128}, "B": {"Vzz_1e21_V_per_m2": 1.29, "asymmetry": 0.71, "isotope": "11B", "quadrupole_coupling_size_MHz": 1.27, "highest_NQR_line_MHz": 0.684}}}, "structure": {"origin_choice": 2, "cell": {"a": 7.621, "c": 3.961}, "sites": [["Gd", "2a", 0.25, 0.25, 0.25], ["Ir", "8g", 0.0898, 0.6407, 0.1391], ["B", "8g", 0.0276, 0.9073, 0.1406]], "relaxed_in": "r²SCAN", "starting_structure": "a calculated one from the Materials Project"}, "ground_state": {"method": "r²SCAN", "program": "dft", "energy_above_hull_meV_per_atom": 0, "magnetic_order": "antiferromagnetic", "kind_of_order_is_decided_in_this_method": false}, "notes_on_the_results": {"notes": ["By Löwdin's projections in the DFT code, Ir's d orbitals hold 7.84 electrons, and dxy + dx²−y² − (dxz + dyz)/2 − dz² is −0.18, with z along the axis of Vzz. These counts move charge from anions to cations, so they compare only between sites with like neighbours, and to about 0.03 electron. A positive imbalance makes Vzz more positive, but uneven p orbitals, which aren't counted, often outweigh it.", "The gradient at Ir is less sure than the known error says.", "At Gd and B, a coarser mesh of k-points may change the gradient by up to a quarter, or by 0.04 × 10²¹ V/m² where it is small.", "Where the asymmetry is near 1, Vzz's sign and axis say little.", "The remaining notes are on the crystal's structure and ground state.", "The magnetic order is undecided, since the lowest states are too close to rank with confidence."]}, "run_times": {"this_property": ["r²SCAN single point with electric field gradients (36 atoms, 256 k-points, spin-polarised): 84 s on 16 vCPUs (Intel Xeon).", "r²SCAN single point with electric field gradients on a coarser k-mesh as a check (36 atoms, 108 k-points, spin-polarised): 53 s on 16 vCPUs (Intel Xeon).", "r²SCAN single point (36 atoms, 256 k-points, spin-polarised): 2.8 min on 16 vCPUs (AMD EPYC).", "Together these used 82 vCPU-minutes."]}}